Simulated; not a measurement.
{"material": "amorphous Co₈₂Zr₁₈", "nominal_atomic_percent": {"Co": 82.0, "Zr": 18.0}, "how_its_cells_were_made": "The learned potential PET-OMat-S 1.0 cooled 4 melts of about 100 atoms (starting temperature 1800 to 1900 K) at 14 to 15 K/ps, with its pressure corrected to DFT's, to 45% of their starting temperature, and then to 300 K in a few ps. VASP, in r²SCAN at one k-point, with collinear spin from a ferromagnetic start, then relaxed each glass's atoms and volume at 0 K. So fast a quench leaves more disorder than a real glass has, and the composition may really crystallise or unmix.", "cell": "Number 1 of 4. One cell's values scatter about the glass's.", "atoms_in_the_cell": {"Co": 82, "Zr": 18}, "structure": {"method": "A learned potential's quench, relaxed in r²SCAN by VASP.", "cubic_cell_side_angstrom": 10.88, "positions_angstrom": {"Co": [[4.84, 1.22, 9.86], [3.92, 8.18, 1.45], [3.08, 2.89, 9.87], [7.59, 4.03, 8.84], [0.23, 10.58, 4.56], [3.2, 8.16, 5.43], [8.0, 6.26, 8.34], [3.36, 1.16, 7.53], [8.56, 5.58, 4.21], [0.34, 5.97, 0.88], [8.75, 9.97, 9.94], [0.87, 7.48, 2.58], [1.33, 5.23, 7.24], [4.5, 4.11, 3.41], [9.37, 8.04, 8.95], [10.0, 1.11, 2.77], [6.87, 3.85, 4.68], [7.59, 7.78, 10.58], [0.24, 5.3, 3.19], [2.85, 1.2, 0.96], [1.26, 6.7, 4.92], [8.32, 4.68, 6.47], [9.25, 2.5, 7.22], [9.53, 3.03, 9.75], [10.75, 9.51, 2.56], [1.74, 2.09, 5.46], [7.8, 1.66, 2.42], [3.12, 3.71, 7.13], [5.87, 0.55, 7.4], [8.85, 10.25, 3.87], [8.99, 3.22, 3.78], [6.09, 0.75, 1.02], [2.0, 7.42, 7.39], [4.98, 2.88, 8.24], [4.1, 10.64, 2.69], [6.23, 9.13, 1.38], [5.54, 1.77, 3.12], [6.07, 6.87, 1.64], [2.37, 6.83, 0.46], [2.76, 9.67, 7.26], [6.53, 10.46, 3.24], [7.35, 8.13, 3.61], [0.52, 9.08, 8.25], [9.53, 5.96, 10.19], [7.44, 9.41, 5.56], [0.69, 2.26, 0.02], [7.18, 2.71, 0.14], [0.72, 6.65, 9.2], [2.64, 8.37, 9.56], [6.8, 2.92, 6.91], [5.42, 3.95, 10.19], [10.31, 0.67, 9.19], [3.34, 5.85, 6.08], [7.69, 7.03, 5.8], [2.32, 9.09, 3.52], [7.5, 5.27, 10.85], [5.03, 8.48, 3.43], [1.56, 0.52, 2.81], [2.1, 9.59, 1.22], [5.91, 6.18, 9.45], [4.6, 2.71, 1.13], [2.6, 0.03, 5.02], [8.48, 9.98, 1.48], [4.96, 8.03, 10.25], [4.18, 10.18, 0.27], [3.15, 2.13, 3.25], [9.03, 1.19, 0.4], [10.01, 4.74, 8.2], [0.79, 4.46, 10.02], [9.8, 8.14, 4.39], [1.0, 0.29, 6.91], [2.35, 4.23, 4.6], [4.53, 9.98, 8.71], [5.44, 7.54, 5.59], [10.26, 1.63, 5.32], [0.98, 8.92, 5.81], [6.45, 10.06, 10.15], [4.29, 7.76, 7.69], [6.1, 6.06, 3.92], [4.44, 5.52, 0.81], [0.69, 2.74, 3.34], [0.21, 0.18, 0.81]], "Zr": [[10.68, 4.21, 5.5], [2.04, 0.09, 9.59], [0.94, 2.61, 8.1], [4.54, 2.47, 5.51], [9.75, 3.76, 1.36], [3.29, 5.53, 9.16], [10.13, 7.02, 6.77], [3.37, 6.42, 3.32], [6.71, 4.22, 2.13], [6.8, 8.58, 7.98], [0.05, 8.58, 0.01], [7.57, 1.26, 5.18], [5.76, 5.33, 6.95], [4.96, 10.15, 5.52], [2.22, 4.02, 1.51], [8.94, 6.98, 1.96], [9.46, 10.25, 6.93], [7.59, 1.3, 8.92]]}}, "density": {"method": "The volume that VASP's r²SCAN gave after the learned potential's quench.", "known_error": "Against 31 measured amorphous metals it was 3% high on average, and its root-mean-square error in a change was 9%.", "g_per_cm3": 8.35}}